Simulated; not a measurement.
{"formula": "Y2PdSi2", "space_group": "C2/m", "property": "plasma frequency and Fermi velocity", "method": {"name": "r²SCAN", "program": "The DFT code and BoltzTraP2 26.3.1", "known_error": "In our tests on 28 metals, its plasma frequencies missed the measured ones by 13% in the median and were mostly too high, most of all in the magnets Fe and FeSn, at 1.7 and 2.6 times the measured."}, "notes": ["BoltzTraP2 interpolated the bands from 850 irreducible k-points. The sums over the Fermi surface are at 300 K, without spin–orbit coupling. The plasma frequency is Drude's, unscreened. All electrons are taken to have one mean free path λ, which isn't calculated. Correlations that make electrons heavier are left out.", "These are the figures of the magnetic order that is given, and can change much with that order.", "The remaining notes are on the crystal's structure and ground state.", "r²SCAN can give a metal moments that are too large, or that the real one lacks, and can choose the wrong order."], "values": {"plasma_frequency_eV": 2.72, "rms_fermi_velocity_1e5_m_per_s": 3.85, "resistivity_times_mean_free_path_1e-16_ohm_m2": 27.6, "lowest_plasma_frequency_eV": 2.12, "highest_plasma_frequency_eV": 3.01, "resistivity_times_mean_free_path_along_best_axis_1e-16_ohm_m2": 22.5, "resistivity_times_mean_free_path_along_worst_axis_1e-16_ohm_m2": 39.4, "spin_polarisation_of_current_percent": 10}, "structure": {"cell": {"a": 10.5, "b": 4.253, "c": 10.155, "beta": 118.2}, "sites": [["Y", "4i", 0.0041, 0, 0.3239], ["Y", "4i", 0.188, 0, 0.1044], ["Pd", "4i", 0.2724, 0, 0.6403], ["Si", "4i", 0.3666, 0, 0.4374], ["Si", "4i", 0.4869, 0, 0.1154]], "relaxed_in": "r²SCAN", "starting_structure": "a calculated one from the Alexandria database"}, "ground_state": {"method": "r²SCAN", "program": "dft", "energy_above_hull_meV_per_atom": 5, "magnetic_order": "ferromagnetic"}, "notes_on_the_results": {"notes": ["The plasma frequency is 3.01 eV along a, 2.95 along b and 2.12 normal to the ab plane, with a root mean square of 2.72.", "The resistivity times λ is 22.5 × 10⁻¹⁶ Ω m² along a, 25.7 along b and 39.4 normal to the ab plane, with a harmonic mean of 27.6.", "The mean plasma frequency is 2.02 eV for the majority spin and 1.83 eV for the minority spin, which add in squares. In these sums the two spins have 0.23 and 0.15 states per eV and atom, with root-mean-square velocities of 3.67 and 4.11 × 10⁵ m/s. With one relaxation time, the current's spin polarisation is 10%, in favour of the majority spin."]}, "run_times": {"this_property": ["r²SCAN single point with band energies, 6 runs (10 atoms, 512 k-points, spin-polarised): from 29 s (bands at 128 k-points) to 52 s (bands at 320 k-points) on 16 vCPUs (AMD EPYC), summing to 3.8 min.", "BoltzTraP2, band interpolation and Boltzmann transport, 3 runs (10 atoms): from 4 s (12 bands, 282 irreducible k-points) to 6 s (12 bands, 850 irreducible k-points) on 4 vCPUs (AMD EPYC), summing to 15 s.", "Together these used 62 vCPU-minutes."]}}